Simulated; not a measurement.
{"formula": "CrNiPt6", "space_group": "P4/mmm", "property": "Bader charges", "method": {"name": "r²SCAN, with Bader's analysis of the density", "program": "our DFT code", "known_error": "In our tests on over 100 crystals, our DFT code's and VASP's mean charges of an element differed by 0.01 e in the median, and by about 0.3 e at most, in perchlorates, where our DFT code's match a calculation with all the electrons."}, "notes": ["Sites are numbered by element in the order of the structure's list, and are given only where an element's atoms differ by 0.05 e or more.", "A Bader charge is not an oxidation state: in a salt it's usually smaller, and in an alloy it also counts how the atoms share the space.", "Our own script averages the atoms' charges, and gives any maximum of the density on a bond between two like atoms of a non-metal or metalloid to those atoms.", "Electrons between the atoms, as in an electride, count as an atom's unless the density has a maximum there.", "The values leave out spin–orbit coupling.", "The remaining notes are on the crystal's structure and ground state.", "r²SCAN puts the magnetic metals Cr, Fe and Co too low in energy beside many of their compounds, so one that has been made can seem unstable, most of all where that element is among its competing phases.", "r²SCAN can give a metal moments that are too large, or that the real one lacks, and can choose the wrong order."], "values": {"mean_charges_e": {"Cr": 1.21, "Ni": 0.53, "Pt": -0.29}, "charges_of_unlike_sites_e": {"Pt1": -0.38, "Pt2": -0.2, "Pt3": -0.29}, "mean_basin_volumes_Å3": {"Cr": 9.3, "Ni": 10.0, "Pt": 16.2}}, "structure": {"cell": {"a": 3.876, "c": 7.745}, "sites": [["Cr", "1a", 0, 0, 0], ["Ni", "1b", 0, 0, 0.5], ["Pt", "1c", 0.5, 0.5, 0], ["Pt", "1d", 0.5, 0.5, 0.5], ["Pt", "4i", 0, 0.5, 0.2521]], "relaxed_in": "r²SCAN", "starting_structure": "a calculated one from the Alexandria database"}, "ground_state": {"method": "r²SCAN", "program": "our DFT code", "energy_above_hull_meV_per_atom": 2, "magnetic_order": "antiferromagnetic"}, "run_times": {"this_property": ["Our DFT code, r²SCAN single point with Bader charges (16 atoms, 392 k-points, spin-polarised): 36 s on 16 vCPUs (AMD EPYC)."]}}